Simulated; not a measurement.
{"formula": "BaLaCuTe3", "space_group": "Cmcm", "property": "refractive index and optical absorption", "method": {"name": "r²SCAN+rVV10 by independent particles, moved to HSE06's gap, without excitons, local fields, phonons or spin–orbit coupling", "program": "dft", "known_error": "In our tests on 54 crystals with direct gaps over 1.2 eV, it missed the refractive index measured below the gap by 3% on average, while Abbe numbers were about a quarter too high, and absorption near the edge was often only half the measured."}, "notes": ["If p, d or f levels of Te form a band edge, spin–orbit coupling mixes them, which can brighten a weak or forbidden transition, though not one that parity forbids, and can shrink the spread between polarisations. r²SCAN+rVV10 misplaces the f levels of La, so the transitions from or to them are unreliable.", "The onsets share the error of HSE06's gap. In our tests on 80 compounds of Cu or Ag, HSE06 missed the measured gap by 0.35 eV on average, and was usually too narrow.", "Coordinates of k are in the reciprocal axes of the conventional cell.", "The remaining notes are on the crystal's structure and ground state.", "A measured crystal that otherwise matches it is reported with a distortion to a lower symmetry, which the calculated one lacks.", "r²SCAN+rVV10 puts Cu's and Ag's filled d levels too high, so such a compound's gap is typically 0.6 to 1.1 eV too narrow, and can close.", "With spin–orbit coupling a gap in r²SCAN+rVV10 is usually too narrow, so it needn't be nearer the real one than the gap without."], "caution": "Some of these results are doubtful; see the notes after them.", "structure": {"cell": {"a": 4.524, "b": 14.792, "c": 11.868}, "sites": [["Ba", "4c", 0, 0.2527, 0.25], ["La", "4a", 0, 0, 0], ["Cu", "4c", 0, 0.5336, 0.25], ["Te", "4c", 0, 0.9303, 0.25], ["Te", "8f", 0, 0.3582, 0.5721]], "relaxed_in": "r²SCAN+rVV10", "starting_structure": "a calculated one from the Open Quantum Materials Database"}, "values": {"refractive_index_at_long_wavelengths": 2.79, "electronic_permittivity": 7.78, "refractive_index_at_589_nm": 3.2, "refractive_index_at_589_nm_by_polarisation": {"along a": 3.23, "along b": 3.1, "along c": 3.27}, "birefringence_at_long_wavelengths": 0.092, "birefringence_at_589_nm": 0.162, "abbe_number": null, "onset_of_direct_absorption_at_1_per_μm_eV": 1.92, "onset_above_band_gap_eV": 0.55, "onset_of_direct_absorption_at_10_per_μm_eV": 2.91, "direct_absorption_at_589_nm_per_μm": 2.5, "efficiency_of_an_ideal_solar_cell_0.5_μm_thick_by_direct_absorption_percent": 16.0}, "ground_state": {"method": "r²SCAN+rVV10", "program": "dft", "energy_above_hull_meV_per_atom": 0, "magnetic_order": "none"}, "notes_on_the_results": {"notes": ["Every transition is moved up by 0.37 eV, which makes the least direct gap 1.65 eV, as in HSE06. The band gap in HSE06 is 1.36 eV, and without phonons nothing is absorbed between the two.", "The transition across r²SCAN+rVV10's least direct gap, at the zone-boundary point k = (0, 1, 0), is forbidden or nearly so: its Kane energy 2|p|²/m is under 0.01 eV. The first transition at that point whose mean Kane energy is 1 eV or more lies 1.16 eV higher.", "Some polarisation reaches 1 per μm at 1.88 eV, and at 2.20 eV all of them do, a spread of 0.32 eV. By axis, it is first reached at 1.93 eV along a, 1.88 eV along b and 2.20 eV along c.", "Up to 9 eV, the mean ε₂, smoothed, has peaks of 14 at 3.3 eV and 9.9 at 5.2 eV.", "Light of 589 nm lies above the direct gap, so the index there is the real part of a complex one, which we haven't tested and which can change fast with the wavelength. The mean index rises by 0.2828 from 656 to 486 nm, for an Abbe number of 7.8, which doesn't count, since the crystal absorbs at or near those wavelengths.", "Sunlight (AM1.5G) offers 34.2 mA/cm² above the band gap of 1.36 eV, of which a film 500 nm thick on a mirror, with no reflection at its front, absorbs 16.6 by direct transitions. With only the radiative loss of a perfect absorber with that gap, a film's efficiency would be 16.0%.", "Spin–orbit coupling, which is left out, narrows the least direct gap by 0.17 eV, and may move the onsets by as much. The absorption at 589 nm could then be much stronger."]}, "run_times": {"this_property": ["HSE06 single point with band energies (12 atoms, 48 k-points, bands at 1 k-point): 37 s on 32 vCPUs (AMD EPYC).", "HSE06 single point (12 atoms, 48 k-points): 2.1 min on 32 vCPUs (AMD EPYC).", "r²SCAN+rVV10 single point with independent-particle optics, 2 runs (12 atoms, 96 k-points): 81 s (1 k-point for the optics, 54 empty bands) and 17 min (103 empty bands) on 4 vCPUs (AMD EPYC).", "Together these used 2.7 vCPU-hours."]}}